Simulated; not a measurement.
{"formula": "C4H4Cl4O3", "space_group": "P2_1/c", "property": "relaxed structure and formation energy", "method": {"name": "r²SCAN+rVV10", "program": "dft", "known_error": "On molecular and organic crystals with hydrogen in our tests, none with a Hubbard U, it put 14 formation energies 0.1 eV per atom below their measured enthalpies, and made volumes 5% too small, on average. Its competing phases and elements may have used any of our builds. Put on one zero, their energies agreed within 0.13 meV per atom in nine of ten, but about one magnetic run in fifty ended in another state."}, "notes": ["A learned potential took the relaxation's first steps, and DFT finished it. No distortion of lower symmetry was looked for, except any that an order of spins or orbitals brings, so the crystal may be unstable against one.", "The hull is built from a list of measured and predicted phases of these elements, in the same method. Most of those were relaxed by a learned potential and then loosely by DFT, which in a few left the potential's cell as it was.", "The formation energy leaves out zero-point energy, which matters with so much hydrogen.", "The cohesive energy is relative to free atoms, and not to free molecules.", "An organic compound can lie far above the hull and still keep, since its bonds change only over high barriers.", "The groups are judged by their atoms' distances, and leave out bonds to metals.", "A label such as C1 counts that element's sites, in the structure's order.", "The formation energy is relative to graphite, H₂ molecules, O₂ molecules and Cl₂ molecules.", "Our list of phases has no other structure of this formula, so none was compared.", "In a crystal of molecules, the gap in r²SCAN+rVV10 was typically 35 to 45% narrower than by G₀W₀ in our tests."], "values": {"formation_energy_eV_per_atom": -0.386, "energy_above_hull_meV_per_atom": 366, "cohesive_energy_eV_per_atom": 3.98, "band_gap_eV": 4.88, "gap_is_direct": true, "least_direct_gap_eV": 4.88, "density_g_per_cm3": 1.97, "volume_Å3_per_atom": 13.62, "magnetic_order": "none", "covalent_groups_of_non_metals_per_formula_unit": {"C4H4Cl4O3": 1}, "dimensions_of_bonding": 0, "is_polar": false, "nearest_neighbours_Å": {"C–H": 1.09, "C–O": 1.38, "C–Cl": 1.78}, "neighbours": {"C1 and C3": "2 O at 1.38 to 1.40 Å, 1 C at 1.51 Å and 1 Cl at 1.83 to 1.85 Å", "C2 and C4": "2 H at 1.09 Å (110° apart), 1 C at 1.51 Å and 1 Cl at 1.78 Å (C–C–Cl 111°)", "H1, H2, H3 and H4": "1 C at 1.09 Å", "O1 and O2": "1 C at 1.38 to 1.39 Å and 1 O at 1.46 Å (C–O–O 102°)", "O3": "2 C at 1.39 and 1.40 Å (107° apart)", "Cl1, Cl2, Cl3 and Cl4": "1 C at 1.78 to 1.85 Å"}, "lowest_mixture_of_other_formulas": [{"formula": "HCl", "space_group": "Cmc2_1", "share_of_atoms": 0.533, "formation_energy_eV_per_atom": -0.632, "structure_is_from": "the Materials Project"}, {"formula": "CO2", "space_group": "Pa-3", "share_of_atoms": 0.3, "formation_energy_eV_per_atom": -1.384, "structure_is_from": "the Materials Project"}, {"formula": "C", "share_of_atoms": 0.167}], "energy_above_that_mixture_meV_per_atom": 366}, "measured": ["Measured at an unlisted temperature: a = 10.732 Å, b = 8.945 Å, c = 10.145 Å and β = 115.81° (Griesbaum et al., Acta Crystallographica C, 1997; COD 2006291). The relaxed volume is 6.8% smaller. In the measured cell, the relaxed fractional coordinates put every atom but H within 0.11 Å of its measured place, and every H within 0.22 Å. A measured place of H is often rough, above all where it was found with X-rays, which hardly see H and put it too near the atom that it is bonded to.", "Measured: volume 14.61 Å³/atom (293 K, diffraction)."], "structure": {"cell": {"a": 10.527, "b": 8.865, "c": 9.872, "beta": 117.47}, "sites": [["C", "4e", 0.1643, 0.172, 0.3382], ["C", "4e", 0.1886, 0.1603, 0.8638], ["C", "4e", 0.2873, 0.5255, 0.8177], ["C", "4e", 0.3259, 0.6827, 0.8841], ["H", "4e", 0.0899, 0.101, 0.7908], ["H", "4e", 0.2209, 0.1362, 0.9833], ["H", "4e", 0.3102, 0.7384, 0.2931], ["H", "4e", 0.4369, 0.6842, 0.9718], ["O", "4e", 0.114, 0.1351, 0.1854], ["O", "4e", 0.1519, 0.5238, 0.6941], ["O", "4e", 0.2867, 0.0842, 0.4177], ["Cl", "4e", 0.0327, 0.1236, 0.4032], ["Cl", "4e", 0.2161, 0.7391, 0.968], ["Cl", "4e", 0.3261, 0.0966, 0.8208], ["Cl", "4e", 0.4228, 0.0258, 0.2565]], "relaxed_in": "r²SCAN+rVV10", "before_relaxation": {"source": "a measured one from the Crystallography Open Database", "space_group": "P2_1/c", "cell": {"a": 10.732, "b": 8.945, "c": 10.145, "beta": 115.81}, "sites": [["C", "4e", 0.1692, 0.1703, 0.3425], ["C", "4e", 0.194, 0.1637, 0.8666], ["C", "4e", 0.288, 0.5265, 0.8203], ["C", "4e", 0.3214, 0.6823, 0.8858], ["H", "4e", 0.1093, 0.1105, 0.8066], ["H", "4e", 0.2186, 0.1404, 0.9683], ["H", "4e", 0.313, 0.747, 0.3099], ["H", "4e", 0.4165, 0.6846, 0.9603], ["O", "4e", 0.1231, 0.1349, 0.1953], ["O", "4e", 0.1573, 0.5245, 0.7027], ["O", "4e", 0.287, 0.083, 0.4174], ["Cl", "4e", 0.0401, 0.1239, 0.404], ["Cl", "4e", 0.2111, 0.7367, 0.9638], ["Cl", "4e", 0.327, 0.1024, 0.8223], ["Cl", "4e", 0.4188, 0.0201, 0.26]]}}, "notes_on_the_results": {"notes": ["Its volume ends 7% smaller than in the measured structure from which it began. The calculation leaves out thermal and zero-point expansion.", "The strongest bonds, judged by their lengths, form separate C₄H₄O₃Cl₄ groups, and the shortest contact between those is H–Cl at 2.65 Å. Between atoms other than H it is Cl–Cl at 3.19 Å.", "The relaxed crystal is itself among the listed phases, and the Materials Project or the COD lists a sample in its space group.", "No moments survive from a start with parallel spins.", "The band gap is direct, at the zone-boundary point k = (0.5, 0, 0). Here k is in the reciprocal axes of the conventional cell."]}, "run_times": {"relaxation_and_ground_state": ["The learned potential PET-MAD, first guess at the structure, which DFT may not use (60 atoms): 31 s on 4 vCPUs (AMD EPYC).", "r²SCAN+rVV10 single point (60 atoms, 18 k-points, spin-polarised): 32 s on 16 vCPUs (Intel Xeon).", "r²SCAN+rVV10 relaxation, 3 runs (60 atoms): from 22 s (16 k-points, 2 steps) to 43 s (18 k-points, 9 steps) on 16 vCPUs (Intel Xeon), summing to 95 s.", "r²SCAN+rVV10 single point with band energies, 2 runs (60 atoms, 16 k-points): 25 s (bands at 17 k-points) and 29 s (bands at 59 k-points) on 16 vCPUs (Intel Xeon).", "Together these used 50 vCPU-minutes."]}}